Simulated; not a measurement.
{"formula": "La3Pd8Zn3", "space_group": "C2/m", "property": "Bader charges", "method": {"name": "r²SCAN, with Bader's analysis of the density", "program": "our DFT code", "known_error": "In our tests on over 100 crystals, our DFT code's and VASP's mean charges of an element differed by 0.01 e in the median, and by about 0.3 e at most, in perchlorates, where our DFT code's match a calculation with all the electrons."}, "notes": ["Sites are numbered by element in the order of the structure's list, and are given only where an element's atoms differ by 0.05 e or more.", "A Bader charge is not an oxidation state: in a salt it's usually smaller, and in an alloy it also counts how the atoms share the space.", "Our own script averages the atoms' charges, and gives any maximum of the density on a bond between two like atoms of a non-metal or metalloid to those atoms.", "Electrons between the atoms, as in an electride, count as an atom's unless the density has a maximum there."], "values": {"mean_charges_e": {"La": 1.59, "Pd": -0.67, "Zn": 0.19}, "charges_of_unlike_sites_e": {"La1": 1.62, "La2": 1.57, "Pd1": -0.6, "Pd2": -0.74, "Pd3": -0.84, "Pd4": -0.49, "Zn1": 0.33, "Zn2": 0.12}, "mean_basin_volumes_Å3": {"La": 20.8, "Pd": 20.2, "Zn": 14.4}}, "structure": {"cell": {"a": 15.867, "b": 4.432, "c": 9.099, "beta": 123.45}, "sites": [["La", "2a", 0, 0, 0], ["La", "4i", 0.3018, 0, 0.327], ["Pd", "4i", 0.1204, 0, 0.3975], ["Pd", "4i", 0.1259, 0, 0.8401], ["Pd", "4i", 0.3404, 0, 0.7293], ["Pd", "4i", 0.4958, 0, 0.3176], ["Zn", "2c", 0, 0, 0.5], ["Zn", "4i", 0.3243, 0, 0.9912]], "relaxed_in": "r²SCAN", "starting_structure": "a calculated one from the Alexandria database"}, "ground_state": {"method": "r²SCAN", "program": "our DFT code", "energy_above_hull_meV_per_atom": 45, "magnetic_order": "none"}, "run_times": {"this_property": ["Our DFT code, r²SCAN single point with Bader charges (14 atoms, 360 k-points): 32 s on 16 vCPUs (Intel Xeon)."]}}